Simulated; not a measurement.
{"formula": "CsRb2CdF5", "space_group": "Immm", "property": "electric field gradients and quadrupole couplings", "method": {"name": "r²SCAN", "program": "dft", "known_error": "In our tests on 74 crystals, 83 quadrupole couplings of various elements lay typically 10% from the measured ones, and within 25% four times in five, though small ones can be far off."}, "notes": ["The gradients are for atoms at rest. Vzz is the tensor's principal value of largest size. A coupling is the size of eQVzz/h, for the isotope's tabulated quadrupole moment Q (Stone, IAEA, INDC(NDS)-0833, 2021). A site's number counts its element's sites in the structure's order.", "The remaining notes are on the crystal's structure and ground state.", "The gap of a halide in r²SCAN is typically 25 to 35% too narrow, by our tests."], "values": {"sites": {"Cs": {"Vzz_1e21_V_per_m2": 8.98, "asymmetry": 0.18, "isotope": "133Cs", "quadrupole_coupling_size_MHz": 0.745, "highest_NQR_line_MHz": 0.159}, "Rb": {"Vzz_1e21_V_per_m2": -4.79, "asymmetry": 0.19, "Vzz_axis": "along c (towards a neighbouring F)", "isotope": "87Rb", "quadrupole_coupling_size_MHz": 15.5, "highest_NQR_line_MHz": 7.78}, "Cd": {"Vzz_1e21_V_per_m2": -1.9, "asymmetry": 0.13}, "F1": {"Vzz_1e21_V_per_m2": 7.73, "asymmetry": 0.09}, "F2": {"Vzz_1e21_V_per_m2": 4.04, "asymmetry": 0.14}}}, "structure": {"cell": {"a": 4.397, "b": 6.518, "c": 13.11}, "sites": [["Cs", "2a", 0, 0, 0], ["Rb", "4j", 0.5, 0, 0.2866], ["Cd", "2c", 0.5, 0.5, 0], ["F", "2d", 0.5, 0, 0.5], ["F", "8l", 0, 0.2343, 0.3752]], "relaxed_in": "r²SCAN", "starting_structure": "a calculated one from the Alexandria database"}, "ground_state": {"method": "r²SCAN", "program": "dft", "energy_above_hull_meV_per_atom": 3, "magnetic_order": "none"}, "run_times": {"this_property": ["r²SCAN single point with electric field gradients (9 atoms, 192 k-points): 18 s on 4 vCPUs (Intel Xeon)."]}}